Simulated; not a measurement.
{"formula": "SrCaTe2", "space_group": "P6_3/mmc", "property": "effective masses", "method": {"name": "r²SCAN+rVV10 without spin–orbit coupling or phonons, as the bare bands' conductivity masses, averaged over each edge's carriers at 300 K", "program": "The DFT code and BoltzTraP2 26.3.1", "known_error": "In our tests against HSE06 with spin–orbit coupling, r²SCAN's mean masses were 8% off for the electrons of 12 semiconductors and 13% off for the holes of nine, which were mostly too light."}, "notes": ["A carrier's mass is the harmonic mean over directions.", "The distance to the next band is the least at one k-point, among the states within 0.1 eV of the edge.", "Spin–orbit coupling on its heavy atoms can change the masses markedly.", "The remaining notes are on the crystal's structure and ground state.", "The gap in r²SCAN+rVV10 is typically 20 to 30% too narrow, by our tests.", "With spin–orbit coupling a gap in r²SCAN+rVV10 is usually too narrow, so it needn't be nearer the real one than the gap without."], "caution": "The crystal's structure or ground state is in some doubt; see the notes after the results.", "values": {"electron_mass_mₑ": 0.44, "electron_masses_by_direction_mₑ": {"in the ab plane": 0.5, "along c": 0.36}, "electron_density_of_states_mass_mₑ": 1.0, "effective_density_of_conduction_states_at_300_K_per_cm3": 2.7e+19, "conduction_bottom_at": "M", "distance_to_the_next_conduction_band_eV": 0.6, "hole_mass_mₑ": 0.45, "hole_masses_by_direction_mₑ": {"in the ab plane": 2.4, "along c": 0.17}, "hole_density_of_states_mass_mₑ": 1.1, "effective_density_of_valence_states_at_300_K_per_cm3": 2.8e+19, "valence_top_at": "Γ", "distance_to_the_next_valence_band_eV": 0.14}, "structure": {"cell": {"a": 4.539, "c": 15.495}, "sites": [["Sr", "2c", "1/3", "2/3", 0.25], ["Ca", "2a", 0, 0, 0], ["Te", "4f", "1/3", "2/3", 0.6166]], "relaxed_in": "r²SCAN+rVV10", "starting_structure": "a calculated one from the Alexandria database"}, "ground_state": {"method": "r²SCAN+rVV10", "program": "dft", "energy_above_hull_meV_per_atom": 62, "magnetic_order": "none"}, "notes_on_the_results": {"notes": ["The remaining notes are on the crystal's structure and ground state.", "Another structure of this formula, one from Alexandria in space group R-3m, lies 56 meV per atom below the crystal."]}, "run_times": {"this_property": ["r²SCAN+rVV10 single point with band energies (8 atoms, 50 k-points, bands at 24 k-points): 6 s on 4 vCPUs (AMD EPYC).", "r²SCAN+rVV10 single point with band energies, 5 runs (8 atoms, 50 k-points): from 6 s (bands at 156 k-points) to 12 s (bands at 241 k-points) on 16 vCPUs (AMD EPYC), summing to 48 s.", "BoltzTraP2, band interpolation and Boltzmann transport (8 atoms, 7 bands, 503 irreducible k-points): 18 s on 4 vCPUs (AMD EPYC).", "Together these used 14 vCPU-minutes."]}}